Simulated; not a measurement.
{"conductor": "Mo2N (fcc metal with ordered N in half of its octahedral holes)", "space_group": "I4_1/amd (141)", "shape": "a free-standing (001) film", "atoms_in_the_bare_cut's_repeat": "Mo8N4", "nominal_thickness_nm_at_r²SCAN's_lattice": 0.79, "series": ["The (001) films of Mo2N (fcc metal with ordered N in half of its octahedral holes)", "Conductors' bare films of about 0.7 nm in thickness"], "about": "The ballistic conductance counts the channels that are open along the current, with the atoms at rest. It's the most that this perfect periodic structure could pass, with ideal contacts, and isn't a resistivity: a real line conducts far less once it's longer than a mean free path, and roughness can scatter its surface's states most.", "method": "Plane-wave PAW DFT in VASP, in r²SCAN, PBEsol, RPBE and PBEsol+SOC, at 450 eV, with the datasets N and Mo_pv, about 15 Å of vacuum and no dipole correction. The structure is r²SCAN's, and in PBEsol and RPBE it's scaled evenly to that method's own bulk volume, without being relaxed again. PBEsol+SOC adds spin–orbit coupling to PBEsol's converged potential, without further self-consistency. The self-consistent run, which gives the work function, has a Gaussian smearing of 0.06 eV, and k-points that span 60 Å or more. In its fixed potential we took the bands and their slopes at 905 k-points in r²SCAN, on a mesh that is 3 times as fine near the Fermi level. Our own script then continued each level linearly across its cell of that mesh, found the chemical potential at 300 K, and averaged the number of open channels over the electrons' energies. The bulk's values are calculated likewise, along the same direction. The nominal thickness is that of a layer that holds the conductor's atoms at the bulk's mean volume for an atom. The excess energy is at 0 K, over as much of the bulk crystal as its atoms make. 1 fΩ m² is 10⁻¹⁵ Ω m², and one quantum is 77.5 µS.", "structure_found_by": "It's a flat cut through the crystal. It keeps r²SCAN's bulk lattice along its plane, in the shortest repeat. PBEsol relaxed all its atoms, both as cut and from a shaken start with no symmetry. The shaken one ended no lower, to within 5 meV, so r²SCAN then relaxed the other. Longer repeats and other packings weren't searched, so it needn't be the lowest form, and a real film might reconstruct or break up. r²SCAN's relaxation has 0.1 eV of smearing, and k-points that span 40 Å or more. With those it also tried a start with parallel moments and one with mixed signs. No moment of 0.1 μB stayed that lowers the cell by 3 meV, so the final runs start with no spin.", "tests": "Our sums gave free electrons' exact conductance within 1% in one, two and three dimensions, but they can miscount at a node or a small gap, usually upwards, unless the mesh there is very fine. Several metals' bulk conductances are within about 1% of those that a second code, our DFT code, gave by another method, and CoSi's and CuAl2's within 3%. A finer mesh moved most tested bulks' by at most about 1%. In seven films, of Cu, Ru, Mo, NiAl, MoP, CoSi and NbAs, a cutoff of 600 eV, 5 Å more vacuum, denser k-points or a finer mesh for the bands moved r²SCAN's conductance by at most 1.1%, its excess energy by 0.4% and its work function by 0.03 eV (0.7%). ", "lab_check": "The conductance hasn't been checked against measurements. The work functions missed our check, on 24 clean faces of ten elements, in films of 1.5 nm or more, against Derry, Kern and Worth's recommended values (as arXiv:1902.07811 quotes them). On average r²SCAN's were 0.28 eV (5.9%) off, PBEsol's 0.20 eV (4.2%) and RPBE's 0.41 eV (8.7%), mostly too low, where our mark was 5%. Their changes between faces were 38 to 43% off, against a mark of 35%, though about 89% had the right sign.", "results": {"r²SCAN": {"ballistic_conductance_along": {"[010]": {"in_quanta_of_2e2_over_h_per_nm_of_width": 7.21, "per_area_of_the_cross_section_per_fOhm_m2": 0.705, "the_bulk's_per_fOhm_m2": 0.922, "over_the_bulk's": 0.764, "quanta_with_the_chemical_potential_shifted_by_eV": {"-0.2": 8.53, "-0.1": 7.89, "+0.1": 7.0, "+0.2": 7.3}, "conductivity_over_the_bulk's_if_all_states_had_one_lifetime": 0.98}, "[100]": {"in_quanta_of_2e2_over_h_per_nm_of_width": 3.82, "per_area_of_the_cross_section_per_fOhm_m2": 0.374, "the_bulk's_per_fOhm_m2": 0.922, "over_the_bulk's": 0.405, "quanta_with_the_chemical_potential_shifted_by_eV": {"-0.2": 6.98, "-0.1": 5.37, "+0.1": 3.78, "+0.2": 4.86}, "conductivity_over_the_bulk's_if_all_states_had_one_lifetime": 0.274}}, "density_of_states_at_the_chemical_potential_per_eV_and_atom_of_the_conductor": 0.454, "the_bulk's_density_of_states": 0.662, "work_function_eV": 3.66, "excess_energy_eV_per_atom": 0.336, "excess_energy_per_nominal_surface_J_m2": 1.78}, "PBEsol": {"lengths_scaled_by": 0.9936, "ballistic_conductance_along": {"[010]": {"in_quanta_of_2e2_over_h_per_nm_of_width": 7.1, "per_area_of_the_cross_section_per_fOhm_m2": 0.699, "the_bulk's_per_fOhm_m2": 0.954, "over_the_bulk's": 0.732, "quanta_with_the_chemical_potential_shifted_by_eV": {"-0.2": 8.43, "-0.1": 8.21, "+0.1": 7.31, "+0.2": 7.46}, "conductivity_over_the_bulk's_if_all_states_had_one_lifetime": 0.946}, "[100]": {"in_quanta_of_2e2_over_h_per_nm_of_width": 3.8, "per_area_of_the_cross_section_per_fOhm_m2": 0.374, "the_bulk's_per_fOhm_m2": 0.954, "over_the_bulk's": 0.392, "quanta_with_the_chemical_potential_shifted_by_eV": {"-0.2": 7.14, "-0.1": 5.5, "+0.1": 4.56, "+0.2": 5.39}, "conductivity_over_the_bulk's_if_all_states_had_one_lifetime": 0.276}}, "density_of_states_at_the_chemical_potential_per_eV_and_atom_of_the_conductor": 0.436, "the_bulk's_density_of_states": 0.718, "work_function_eV": 3.88, "excess_energy_eV_per_atom": 0.36, "excess_energy_per_nominal_surface_J_m2": 1.93}, "RPBE": {"lengths_scaled_by": 1.0072, "ballistic_conductance_along": {"[010]": {"in_quanta_of_2e2_over_h_per_nm_of_width": 7.04, "per_area_of_the_cross_section_per_fOhm_m2": 0.683, "the_bulk's_per_fOhm_m2": 0.923, "over_the_bulk's": 0.74, "quanta_with_the_chemical_potential_shifted_by_eV": {"-0.2": 8.22, "-0.1": 8.0, "+0.1": 7.19, "+0.2": 7.34}, "conductivity_over_the_bulk's_if_all_states_had_one_lifetime": 0.953}, "[100]": {"in_quanta_of_2e2_over_h_per_nm_of_width": 3.77, "per_area_of_the_cross_section_per_fOhm_m2": 0.366, "the_bulk's_per_fOhm_m2": 0.923, "over_the_bulk's": 0.397, "quanta_with_the_chemical_potential_shifted_by_eV": {"-0.2": 6.92, "-0.1": 5.48, "+0.1": 4.4, "+0.2": 5.04}, "conductivity_over_the_bulk's_if_all_states_had_one_lifetime": 0.277}}, "density_of_states_at_the_chemical_potential_per_eV_and_atom_of_the_conductor": 0.483, "the_bulk's_density_of_states": 0.756, "work_function_eV": 3.59, "excess_energy_eV_per_atom": 0.266, "excess_energy_per_nominal_surface_J_m2": 1.39}, "PBEsol+SOC": {"lengths_scaled_by": 0.9936, "ballistic_conductance_along": {"[010]": {"in_quanta_of_2e2_over_h_per_nm_of_width": 7.04, "per_area_of_the_cross_section_per_fOhm_m2": 0.692, "the_bulk's_per_fOhm_m2": 0.941, "over_the_bulk's": 0.736, "quanta_with_the_chemical_potential_shifted_by_eV": {"-0.2": 8.13, "-0.1": 7.99, "+0.1": 7.21, "+0.2": 7.22}, "conductivity_over_the_bulk's_if_all_states_had_one_lifetime": 0.952}, "[100]": {"in_quanta_of_2e2_over_h_per_nm_of_width": 3.48, "per_area_of_the_cross_section_per_fOhm_m2": 0.342, "the_bulk's_per_fOhm_m2": 0.941, "over_the_bulk's": 0.364, "quanta_with_the_chemical_potential_shifted_by_eV": {"-0.2": 6.74, "-0.1": 5.12, "+0.1": 4.37, "+0.2": 4.83}, "conductivity_over_the_bulk's_if_all_states_had_one_lifetime": 0.254}}, "density_of_states_at_the_chemical_potential_per_eV_and_atom_of_the_conductor": 0.44, "the_bulk's_density_of_states": 0.723}}, "agreement_on_the_conductance_per_area": {"[010]": {"range_across_methods_as_percent_of_their_mean": 3, "it_is": "below the bulk's in every method"}, "[100]": {"range_across_methods_as_percent_of_their_mean": 9, "it_is": "below the bulk's in every method"}}, "inside_the_film": {"about": "In r²SCAN. The shares of the conductance along [010] weigh each state by its projections on the atoms' spheres, which favour d orbitals.", "layers": 12, "spacings_of_the_top_layers_in_the_bulk_and_here_A": [[0.11, -0.303], [0.11, 0.391], [1.762, 1.62]], "percent_of_the_conductance_by_layer_from_the_top": [["Mo", 14.1], ["N", 1.2], ["Mo", 13.1], ["Mo", 5.5], ["N", 1.3], ["Mo", 14.8], ["Mo", 14.8], ["N", 1.3], ["Mo", 5.5], ["Mo", 13.1], ["N", 1.2], ["Mo", 14.1]]}, "structure_in_r²SCAN": {"repeat_A": [[4.2553, 0.0, 0.0], [0.0, 4.2553, 0.0]], "currents'_directions": {"[010]": [1.0, 0.0, 0.0], "[100]": [0.0, -1.0, 0.0]}, "atoms_A": [["Mo", 0.0, 2.128, 7.643], ["N", 2.128, 2.128, 7.341], ["Mo", 2.128, 0.0, 7.731], ["Mo", 0.0, 0.0, 9.352], ["N", 0.0, 2.128, 9.668], ["Mo", 2.128, 2.128, 9.517], ["Mo", 2.128, 0.0, 11.683], ["N", 0.0, 0.0, 11.532], ["Mo", 0.0, 2.128, 11.848], ["Mo", 2.128, 2.128, 13.469], ["N", 2.128, 0.0, 13.859], ["Mo", 0.0, 0.0, 13.557]]}, "run_times": ["r²SCAN relaxation of a bulk crystal, in VASP, 2 runs (6 atoms): 100 to 253 s each on 16 vCPUs (AMD EPYC).", "r²SCAN bands of a bulk crystal, in VASP (6 atoms): 854 s on 32 vCPUs (AMD EPYC).", "PBEsol relaxation of a bulk crystal, in VASP, 2 runs (6 atoms): 68 to 248 s each on 16 vCPUs (AMD EPYC).", "PBEsol bands of a bulk crystal, in VASP (6 atoms): 453 s on 32 vCPUs (AMD EPYC).", "RPBE relaxation of a bulk crystal, in VASP, 2 runs (6 atoms): 70 to 256 s each on 16 vCPUs (AMD EPYC).", "RPBE bands of a bulk crystal, in VASP (6 atoms): 467 s on 32 vCPUs (AMD EPYC).", "PBEsol bands with spin–orbit coupling of a bulk crystal, in VASP (6 atoms): 1,297 s on 32 vCPUs (AMD EPYC).", "PBEsol relaxation of a film, in VASP, 2 runs (12 atoms): 322 to 609 s each on 16 vCPUs (AMD EPYC, Intel Xeon).", "r²SCAN relaxation of a film, in VASP (12 atoms): 739 s on 16 vCPUs (AMD EPYC).", "r²SCAN single point of a film, in VASP, 2 runs (12 atoms): 786 to 807 s each on 16 vCPUs (AMD EPYC, Intel Xeon).", "r²SCAN bands of a film, in VASP (12 atoms): 4,229 s on 16 vCPUs (AMD EPYC).", "r²SCAN single point of a bulk crystal, in VASP (6 atoms): 314 s on 16 vCPUs (AMD EPYC).", "PBEsol bands of a film, in VASP (12 atoms): 3,392 s on 16 vCPUs (AMD EPYC).", "PBEsol single point of a bulk crystal, in VASP (6 atoms): 97 s on 16 vCPUs (AMD EPYC).", "RPBE bands of a film, in VASP (12 atoms): 3,726 s on 16 vCPUs (Intel Xeon).", "RPBE single point of a bulk crystal, in VASP (6 atoms): 91 s on 16 vCPUs (AMD EPYC).", "PBEsol bands with spin–orbit coupling of a film, in VASP (12 atoms): 13,994 s on 16 vCPUs (AMD EPYC)."]}